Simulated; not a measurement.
{"formula": "Sr3SbN", "space_group": "Pm-3m", "property": "infrared spectrum", "method": {"name": "r²SCAN+rVV10, from the harmonic vibrations at Γ and the Born charges, with the response to a field in r²SCAN", "program": "dft", "known_error": "In our tests of r²SCAN on 200 measured infrared and Raman lines of 41 crystals, half of the frequencies were within 1.6% and nine in ten within 7%, soft ones worst, but no intensity was compared with a measurement."}, "notes": ["By symmetry, the optical modes are 3T1u, seen in infrared spectra alone; and T2u, seen in neither.", "The lines are at their harmonic, transverse frequencies. Stability away from Γ wasn't calculated. Intensities are areas, averaged over directions and for a mole of the formula as it's written. A relative one has the largest as 100, and is null where symmetry forbids the line. Only the main shares of the kinetic energy are given. A line with no motion named may still stretch bonds.", "The values leave out spin–orbit coupling.", "The remaining notes are on the crystal's structure and ground state.", "Without spin–orbit coupling, a narrow gap in r²SCAN+rVV10 of a compound of Sb, Te, Hg or Tl can be too wide as well as too narrow."], "caution": "The crystal's structure or ground state is in some doubt; see the notes after the results.", "values": {"infrared_active_lines": 3, "strongest_line_cm-1": 253, "its_intensity_km_per_mol": 4078, "total_intensity_km_per_mol": 4766, "highest_polar_longitudinal_frequency_cm-1": 361, "lines": [{"frequency_cm-1": 80, "symmetry": "T2u", "relative_intensity": null, "raman_active": false, "kinetic_energy": "Sr 100%"}, {"frequency_cm-1": 85, "symmetry": "T1u", "relative_intensity": 16, "raman_active": false, "kinetic_energy": "Sb 69%, Sr 31%"}, {"frequency_cm-1": 164, "symmetry": "T1u", "relative_intensity": 0, "raman_active": false, "kinetic_energy": "Sr 99%"}, {"frequency_cm-1": 253, "symmetry": "T1u", "relative_intensity": 100, "raman_active": false, "kinetic_energy": "N 96%", "motion": "stretches Sr–N"}]}, "structure": {"cell": {"a": 5.163}, "sites": [["Sr", "3c", 0, 0.5, 0.5], ["Sb", "1a", 0, 0, 0], ["N", "1b", 0.5, 0.5, 0.5]], "relaxed_in": "r²SCAN+rVV10", "starting_structure": "a calculated one from the Materials Project"}, "ground_state": {"method": "r²SCAN+rVV10", "program": "dft", "energy_above_hull_meV_per_atom": 0, "magnetic_order": "none"}, "notes_on_the_results": {"notes": ["The Born charges, as means over directions and each element's atoms, are 2.50 for Sr, −3.19 for Sb and −4.32 for N. A flat surface's strongest phonon polariton, at which the permittivity is −1, lies at 350 cm⁻¹.", "The remaining notes are on the crystal's structure and ground state.", "Learned potentials relaxed some other structures of this formula and put them higher, and DFT didn't calculate them, so one may still be lower."]}, "run_times": {"this_property": ["r²SCAN+rVV10 finite-difference Γ-point phonons with their ground state (5 atoms, 7×7×7 k-mesh): 36 s on 16 vCPUs (AMD EPYC).", "r²SCAN DFPT permittivity and Born charges with their ground state (5 atoms, 7×7×7 k-mesh, 12×12×12 k-mesh for the field's response in a reduced basis): 60 s on 4 vCPUs (AMD EPYC).", "Together these used 14 vCPU-minutes."]}}